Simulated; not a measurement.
{"fragment": "HCOOH", "formula": "CH2O2", "face": "Cu(111)", "about": "Part of a network of reactions for the thermal atomic layer deposition of Cu on itself. The slab was cut from the crystal at rev-vdW-DF2's lattice (a = 3.608 Å), and is 6.2 Å thick, with its lowest 50% of atoms held. In rev-vdW-DF2's tests of this slab with Cl, CO and an adatom, a finer k-mesh than the energies' moved an energy of adsorption by up to 0.02 eV (1.4%), a wider cell (where the site was the same) by 0.03 eV (2.2%), and more held layers by 0.04 eV (3.0%), where the percentages are of those energies' mean size.", "method": "Plane-wave PAW DFT. rev-vdW-DF2 made the structures and vibrations, from starts that learned potentials proposed, and r²SCAN+rVV10, optB88-vdW and RPBE are single points on those structures. optB88-vdW is close kin to rev-vdW-DF2, so their agreement shows little, and RPBE has no dispersion, so it binds large fragments too weakly. A star marks what is adsorbed. Each fragment is alone in its cell on a clean face, where a film that grows is crowded and rough. Energies are electronic, with no zero-point energy unless they say so. The slab is Cu64, with its lowest 32 atoms held, in a cell of 0.90 nm² by 25 Å, with a dipole correction. Its k-mesh is 2×2 shifted for structures and 4×4 shifted for energies, which are extrapolated from a Gaussian smearing of 0.2 eV. Each energy had a search for lower electronic states. rev-vdW-DF2's also tested for a magnet, and the other methods have spin only where it found one. Free molecules and solids were relaxed in rev-vdW-DF2 too, in cells and meshes of their own, and each method has one cutoff for them and the slab. Atoms count as bonded within 1.22 times the sum of their covalent radii plus 0.1 Å, and hollows of different stacking aren't told apart. Wavenumbers are with the slab held still, so by the reduced mass the stretch of a bond to one of its atoms is too low, by up to about half where that atom is much the lighter.", "search": "The learned potential PET-MAD relaxed 112 starts, which were made by docking it at random sites. It then tried 64 changes to the lowest. Another learned potential relaxed 144 more starts. DFT relaxed 5 of the proposed structures.", "known_errors": ["Against 9 binding energies of H, O and small molecules on Ru, Rh and Ir, derived from measurements, the mean absolute error was 0.33 eV (29% of the mean size) in rev-vdW-DF2, 0.49 (43%) in r²SCAN+rVV10, 0.33 (29%) in optB88-vdW and 0.29 (25%) in RPBE. In rev-vdW-DF2, all of them were too strong. RPBE's error is mostly that of NH₃ and two alkanes, which it binds too weakly or not at all. In rev-vdW-DF2, 7 differences between them of over 0.2 eV (0.61 on average) were 25% off, and 100% had the right sign. So rev-vdW-DF2 missed our pass mark (0.2 eV and 25%, with differences under 50% off and 85% right in sign). Trends between faces are barely tested. No measured case had a halogen, a precursor or a large ligand, or was on Mo or a compound.", "A random 75 early fragments were searched again, about three times as hard and from another seed. In rev-vdW-DF2 that found a state over 0.1 eV lower (3% of a mean formation energy) in 6 of them, by at most 0.8 eV. The larger ones among them had had about 50 to 65 starts on PET-MAD, where later ones have 112."], "adsorption_energy_eV": {"reaction": "HCOOH(g) → HCOOH*", "rev-vdW-DF2": -0.42, "r²SCAN+rVV10": -0.62, "optB88-vdW": -0.47, "RPBE": 0.11, "range": "0.73 eV, 180% of their mean size (0.20 eV without RPBE)", "signs": "differ, but only by RPBE's"}, "formation_energy_eV": {"reaction": "2 H2O(g) + CH4(g) → HCOOH* + 3 H2(g)", "rev-vdW-DF2": 1.54, "r²SCAN+rVV10": 1.63, "optB88-vdW": 1.44, "RPBE": 2.25, "range": "0.81 eV, 47% of their mean size (0.19 eV without RPBE)", "signs": "agree"}, "desorption": {"about": "Whole, by detailed balance with an ideal gas, assuming that every collision sticks with no barrier, on 15 sites a nm². It may react sooner. The adsorbate's atoms vibrate harmonically on a rigid slab, with imaginary modes and those under 50 cm⁻¹ raised to that, which understates the entropy of what is loosely bound.", "°C": [200, 300, 400], "rev-vdW-DF2_zero_point_change_on_adsorbing_eV": 0.01, "free_energy_of_adsorption_at_10_Pa_eV": {"rev-vdW-DF2": [0.73, 0.96, 1.19], "r²SCAN+rVV10": [0.54, 0.77, 1.0], "optB88-vdW": [0.69, 0.92, 1.15]}, "log10_rate_constant_per_s": {"rev-vdW-DF2": [11.9, 12.5, 12.9], "r²SCAN+rVV10": [9.8, 10.8, 11.5], "optB88-vdW": [11.4, 12.1, 12.6], "range": [2.1, 1.7, 1.4]}, "unbound_at_this_structure_or_too_weakly_bound_for_a_rate_in": ["RPBE"]}, "in_rev-vdW-DF2": {"bonded": "O to 1 Cu", "bonds_to_the_slab_Å": {"O1–Cu(s)": [2.16]}, "own_bonds_Å": {"O1–C2": 1.23, "C2–H3": 1.1, "C2–O4": 1.32, "O4–H5": 1.01}, "bader_charge_e": -0.05, "bader_charges_e": {"O1": -1.16, "C2": 1.58, "H3": 0.09, "O4": -1.1, "H5": 0.53}, "work_function_eV": {"clean": 5.02, "with_it": 4.38}, "d_band_centre_of_the_bonded_atoms_when_clean_eV": -2.44, "largest_move_of_a_slab_atom_Å": 0.13, "wavenumbers_cm-1": "45 54 67 115 176 198 643 698 992 1142 1287 1357 1641 2965 3028", "poses_and_their_eV_above_it_on_the_structures_mesh": [["O to 1 Cu", 0.0], ["no bond to the slab", 0.17]], "structure_Å": "O1 0.00 0.00 2.27; C2 -0.73 -0.41 3.17; H3 -0.47 -0.26 4.23; O4 -1.86 -1.07 3.03; H5 -2.07 -1.20 2.06; Cu(s) -0.20 -0.13 0.13"}, "run_times": ["a search for a fragment's poses with the learned potential PET-MAD (69 atoms): 529 s on 16 vCPUs (AMD EPYC).", "relaxations with a learned potential, and not DFT (69 atoms): 36 s on one shared H100.", "rev-vdW-DF2 relaxation of a slab, 6 runs (64 to 69 atoms): 33 to 513 s each on 16 vCPUs (AMD EPYC, Intel Xeon).", "rev-vdW-DF2 single point on a slab, with a search for lower electronic states, 3 runs (64 to 69 atoms): 22 to 1,055 s each on 16 vCPUs (AMD EPYC, Intel Xeon).", "r²SCAN+rVV10 single point on a slab, with a search for lower electronic states, 2 runs (64 to 69 atoms): 210 to 657 s each on 16 vCPUs (AMD EPYC, Intel Xeon).", "optB88-vdW single point on a slab, with a search for lower electronic states, 2 runs (64 to 69 atoms): 73 to 205 s each on 16 vCPUs (Intel Xeon).", "RPBE single point on a slab, with a search for lower electronic states, 2 runs (64 to 69 atoms): 50 to 66 s each on 16 vCPUs (AMD EPYC).", "rev-vdW-DF2 force constants of an adsorbate by finite differences in the DFT code (69 atoms): 421 s on 16 vCPUs (AMD EPYC)."]}